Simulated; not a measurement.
{"formula": "Sc2HfPd", "space_group": "P4/mmm", "property": "optical response and colour of a metal", "method": {"name": "r²SCAN", "program": "dft", "known_error": "In our tests on 21 metals, its reflectance near 633 nm missed the measured one by 4 percentage points in the median, but by 19 to 28 in copper, TiN and AuAl₂, and in an earlier test by 38 in VN."}, "notes": ["The spectrum is that of independent particles, without local fields or spin–orbit coupling. The free electrons' damping isn't calculated, but taken as 0.1 eV. The transitions between bands are smeared by 0.1 eV, and their lifetimes, which would smooth peaks and dips, are left out.", "A reflectance is a flat surface's at normal incidence, and the colour is that of its mirror reflection in daylight. They and ε are means over polarisations. The film is free-standing and has that mean ε, and the sunlight is AM1.5G. The sphere is far smaller than the wavelength, and a value for a range is a mean over photon energy.", "These are the figures of the magnetic order that is given, and can change much with that order. The plasma energy and colour can be far off if the moments are false.", "The lowest plasmon is taken as the first energy at which ε₁ rises through zero with an ε₂ under 2, or under 5 if that zero is sharp. The strongest peak of energy loss can lie far higher. Over 8 eV ε₁ often grazes zero, so the plasmon can be many eV wide, and another zero could have counted. Its energy hasn't been tested against measurement."], "caution": "The crystal's structure or ground state is in some doubt; see the notes after the results.", "values": {"unscreened_plasma_energy_of_free_electrons_eV": 3.37, "least_unscreened_plasma_energy_over_polarisations_eV": 2.2, "polarisation_of_plasmon_and_onset": "across c", "lowest_plasmon_eV": 13.07, "interband_onset_eV": null, "reflectance_percent": {"450 nm": 50, "550 nm": 50, "633 nm": 63, "650 nm": 64}, "permittivity_at_633_nm": {"ε1": -8.2, "ε2": 14}, "interband_ε2": {"0.5 eV": 86, "0.75 eV": 46, "1 eV": 39, "1.25 eV": 39, "1.5 eV": 27, "2 eV": 13, "3 eV": 8.7, "5 eV": 9.7}, "plasmonic_quality_−ε1/ε2_at_633_nm": 0.6, "colour_CIELAB": {"L*": 78, "a*": 6, "b*": 3, "C*": 7}, "sunlight_absorbed_by_an_opaque_piece_percent": 39, "daylight_through_a_10_nm_film_percent": 34, "width_of_hyperbolic_range_eV": 0.0, "absorption_of_a_small_sphere_in_water_um2_per_um3": {"400 to 700 nm": 23, "700 to 1350 nm": 4.4}, "mean_interband_ε2_from_800_to_2500_nm": 43}, "structure": {"cell": {"a": 3.293, "c": 7.534}, "sites": [["Sc", "2g", 0, 0, 0.2844], ["Hf", "1c", 0.5, 0.5, 0], ["Pd", "1d", 0.5, 0.5, 0.5]], "relaxed_in": "r²SCAN", "starting_structure": "a calculated one from the Alexandria database"}, "ground_state": {"method": "r²SCAN", "program": "dft", "energy_above_hull_meV_per_atom": 96, "magnetic_order": "antiferromagnetic"}, "notes_on_the_results": {"notes": ["The free electrons' plasma energy is 3.37 eV (3.8 across c and 2.2 along c). The plasmon is given for light polarised across c, where the crystal conducts best. That polarisation's ε₁ first rises through zero at 1.02 eV, but with an ε₂ of 39 that is too damped to count as a plasmon. The lowest zero that is sharp, or has little loss, is the plasmon at 13.07 eV.", "Up to 8 eV, the mean ε₂ of the transitions between bands has a local peak of 10 at 4.9 eV. For light polarised across c, the ε₂ of the transitions between bands is already over 1 at 0.3 eV, the lowest energy that is looked at, so no onset is given. A clear window, in which it stays under 1 just above the plasmon, is looked for only where the plasmon lies under 5 eV.", "At 633 nm, depending on the polarisation, it reflects 64% across c and 60% along c, a contrast of 5 points by the unrounded values.", "The absorption of a small sphere of it in water has no strong, clear peak between 0.5 and 5 eV, but rises to 55 μm² per μm³ by 5 eV. The sphere's plasmon needs ε₁ near −3.5 and a small ε₂.", "From 0.3 eV, the lowest energy that is looked at, to 1.02 eV, ε₁ is negative for one polarisation and positive for another, and that is the widest of several such stretches. But to count as hyperbolic it has to be larger in size than ε₂ in both, and no such range is 0.05 eV wide. Within that stretch it comes nearest at 0.31 eV, where ε is −51 + 133i across c and 30 + 94i along c.", "The remaining notes are on the crystal's structure and ground state.", "Only some starts reach its moments, and DFT often gives such a metal moments that the real one lacks, so this one's may not be real."]}, "run_times": {"this_property": ["r²SCAN single point with independent-particle optics (8 atoms, 1,200 k-points, 300-point k-mesh for the optics, 155 bands, k·p interpolation between the k-points, spin-polarised): 73 s on 16 vCPUs (AMD EPYC)."]}}